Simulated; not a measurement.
{"formula": "Sr3SnSe4", "space_group": "P4/mmm", "property": "relaxed structure and formation energy", "method": {"name": "r²SCAN+rVV10", "program": "dft", "known_error": "On compounds with a large volume per atom in our tests, it missed measured formation enthalpies by 0.06 eV per atom and volumes by 1.7% on average. Its competing phases and elements may have used any of our builds. Put on one zero, their energies agreed within 0.13 meV per atom in nine of ten, but about one magnetic run in fifty ended in another state."}, "notes": ["A learned potential took the relaxation's first steps, and DFT finished it. No distortion of lower symmetry was looked for, except any that an order of spins or orbitals brings, so the crystal may be unstable against one.", "The values with spin–orbit coupling rest on a further run, with no atom moved. All the others leave it out.", "The hull is built from a list of measured and predicted phases of these elements, in the same method. Most of those were relaxed by a learned potential and then loosely by DFT, which in a few left the potential's cell as it was.", "A label such as Sr1 counts that element's sites, in the structure's order.", "The formation energy is relative to fcc Sr (ferromagnetic in r²SCAN+rVV10, unlike the real metal; the moments lower that metal by about 8 meV per Sr atom), grey Sn and trigonal Se."], "caution": "Some of these results are doubtful; see the notes after them.", "values": {"formation_energy_eV_per_atom": -1.887, "energy_above_hull_meV_per_atom": 23, "cohesive_energy_eV_per_atom": 4.4, "band_gap_eV": 0.77, "gap_is_direct": false, "least_direct_gap_eV": 0.79, "density_g_per_cm3": 4.89, "volume_Å3_per_atom": 29.62, "magnetic_order": "none", "formation_energy_with_spin_orbit_eV_per_atom": -1.883, "band_gap_with_spin_orbit_eV": 0.72, "least_direct_gap_with_spin_orbit_eV": 0.74, "dimensions_of_bonding": 3, "is_polar": false, "nearest_neighbours_Å": {"Sn–Se": 3.06, "Sr–Se": 3.06}, "neighbours": {"Sr1": "6 Se (4 at 3.09 and 2 at 3.14 Å) [SrSe₆ octahedron]", "Sr2": "6 Se (1 at 3.06, 4 at 3.09 and 1 at 3.14 Å) [SrSe₆ octahedron]", "Sn": "6 Se (2 at 3.06 and 4 at 3.09 Å) [SnSe₆ octahedron]", "Se1": "6 Sr (4 at 3.09 and 2 at 3.14 Å)", "Se2": "2 Sr at 3.06 Å and 4 Sn at 3.09 Å", "Se3": "1 Sn at 3.06 Å and 5 Sr (4 at 3.09 and 1 at 3.14 Å)"}, "lowest_mixture_of_other_formulas": [{"formula": "SrSe", "space_group": "Fm-3m", "share_of_atoms": 0.75, "formation_energy_eV_per_atom": -2.388, "structure_is_from": "the Materials Project"}, {"formula": "SnSe", "space_group": "Pnma", "share_of_atoms": 0.25, "formation_energy_eV_per_atom": -0.478, "structure_is_from": "the Materials Project"}], "energy_above_that_mixture_meV_per_atom": 23}, "structure": {"cell": {"a": 4.371, "c": 12.399}, "sites": [["Sr", "1a", 0, 0, 0], ["Sr", "2h", 0.5, 0.5, 0.2531], ["Sn", "1b", 0, 0, 0.5], ["Se", "1c", 0.5, 0.5, 0], ["Se", "1d", 0.5, 0.5, 0.5], ["Se", "2g", 0, 0, 0.2532]], "relaxed_in": "r²SCAN+rVV10", "before_relaxation": {"source": "a calculated one, made by putting other elements into a structure from the Materials Project or the Crystallography Open Database and relaxing it with the learned potential PET-OMat", "space_group": "P4/mmm", "cell": {"a": 4.42, "c": 12.52}, "sites": [["Sr", "1a", 0, 0, 0], ["Sr", "2h", 0.5, 0.5, 0.2534], ["Sn", "1b", 0, 0, 0.5], ["Se", "1c", 0.5, 0.5, 0], ["Se", "1d", 0.5, 0.5, 0.5], ["Se", "2g", 0, 0, 0.2533]]}}, "notes_on_the_results": {"notes": ["Through its 6 Se, Sr1 shares edges with 12 Sr, and corners with 4 Sr (Sr–Se–Sr 180°) and 2 Sn. Through its 6 Se, Sr2 shares edges with 8 Sr and 4 Sn, and corners with 6 Sr (Sr–Se–Sr 180°). Through its 6 Se, Sn shares edges with 8 Sr and 4 Sn, and corners with 2 Sr and 4 Sn (Sn–Se–Sn 180°).", "Another structure of this formula, one from OQMD in space group Pmm2, lies 4 meV per atom below the crystal, which counts as a tie, and has nearly the same volume.", "No moments survive from a start with parallel spins.", "The band gap is indirect, from R to X. At their nearest, the two edges' k-points lie 0.25 Å⁻¹ apart. The least direct gap lies at X.", "At its size, the gap in r²SCAN+rVV10 is typically 20 to 40% too narrow, by our tests, and can be under half the real one."]}, "run_times": {"relaxation_and_ground_state": ["r²SCAN+rVV10 single point, 2 runs (8 atoms): 6 s (36 k-points, spin-polarised) and 13 s (50 k-points) on 4 vCPUs.", "r²SCAN+rVV10 relaxation, 2 runs (8 atoms): 6 s (100 k-points, 5 steps) and 9 s (144 k-points, 4 steps) on 4 vCPUs (AMD EPYC).", "r²SCAN+rVV10 single point with band energies, 2 runs (8 atoms, 100 k-points): 6 s (bands at 16 k-points) and 24 s (bands at 69 k-points) on 4 vCPUs.", "r²SCAN+rVV10+SOC single point with band energies (8 atoms, 50 k-points, bands at 10 k-points): 12 s on 4 vCPUs (AMD EPYC).", "Together these used 5.1 vCPU-minutes."]}}